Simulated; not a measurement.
{"formula": "Ba2ZrMoO6", "space_group": "I4/mmm", "property": "effective masses", "method": {"name": "r²SCAN+U without spin–orbit coupling or phonons, as the bare bands' conductivity masses, averaged over each edge's carriers at 300 K", "program": "The DFT code and BoltzTraP2 26.3.1"}, "notes": ["A carrier's mass is the harmonic mean over directions.", "The distance to the next band is the least at one k-point, among the states within 0.1 eV of the edge.", "The moments are held in their order, which a real crystal may have lost at 300 K. Another order, even of nearly the same energy, can halve or double a heavy mass.", "Values are capped at 50 mₑ. A heavier mass is only rough, and the interpolation's noise can make it far too light.", "These masses can depend strongly on the U, and with the same U two codes differed by a quarter in one of our tests. Real carriers in such a crystal may hop as small polarons, which are left out.", "The remaining notes are on the crystal's structure and ground state.", "The gap in r²SCAN+U may be too narrow, but a U on Mo or W can also open a gap in a crystal that is really a metal.", "r²SCAN+U can choose the wrong magnetic order, or give one to a crystal that really has none.", "With a U, an order of the d orbitals can distort a crystal far more than it really does."], "caution": "Some of these results are doubtful; see the notes after them.", "values": {"electron_mass_mₑ": 0.64, "electron_masses_by_direction_mₑ": {"in the ab plane": 0.43, "along c": "over 50"}, "electron_density_of_states_mass_mₑ": 1.6, "effective_density_of_conduction_states_at_300_K_per_cm3": 5.2e+19, "distance_to_the_next_conduction_band_of_its_spin_eV": 0.82, "hole_mass_mₑ": 4.6, "hole_masses_by_direction_mₑ": {"in the ab plane": 4.8, "along c": 4.3}, "hole_density_of_states_mass_mₑ": 9.4, "effective_density_of_valence_states_at_300_K_per_cm3": 7.3e+20, "distance_to_the_next_valence_band_of_its_spin_eV": 0.0}, "structure": {"cell": {"a": 5.826, "c": 8.394}, "sites": [["Ba", "4d", 0, 0.5, 0.25], ["Zr", "2a", 0, 0, 0], ["Mo", "2b", 0, 0, 0.5], ["O", "4e", 0, 0, 0.2487], ["O", "8h", 0.2553, 0.2553, 0]], "relaxed_in": "r²SCAN+U (U = 2.7 eV on Mo)", "starting_structure": "a calculated one from the Alexandria database"}, "ground_state": {"method": "r²SCAN+U", "program": "dft", "energy_above_hull_meV_per_atom": 2, "magnetic_order": "antiferromagnetic"}, "notes_on_the_results": {"notes": ["Electrons: 0.43 mₑ in the ab plane and 12000 along c, with a harmonic mean of 0.64. Their density-of-states mass, with all bands and valleys, is 1.63 mₑ. At the edge's own wavevector, the next band of its spin lies 0.82 eV higher. Among the states within 0.1 eV of the edge, that vertical distance is no smaller.", "The magnetic cell is twice as large as the crystal's primitive cell. That folds the bands, so the next band can be the same one, brought from another wavevector.", "The remaining notes are on the crystal's structure and ground state.", "The crystal's relaxation began in space group Fm-3m with 10 atoms in the primitive cell, and didn't keep that symmetry.", "Against the structure on which the magnetic orders were first compared, the lowest one's relaxation strains the crystal by up to 1.4%."], "on_the_method": {"known_error": "We have no test on magnets or on bands as narrow as its holes', whose masses depend strongly on the functional and the U, and whose real carriers often hop as small polarons."}}, "run_times": {"this_property": ["r²SCAN+U single point with band energies, 6 runs (20 atoms, 150 k-points, spin-polarised): from 16 s (bands at 1 k-point) to 52 s (bands at 320 k-points) on 16 vCPUs (AMD EPYC), summing to 3.5 min.", "BoltzTraP2, band interpolation and Boltzmann transport (20 atoms, 6 bands, 433 irreducible k-points): 4 s on 4 vCPUs (Intel Xeon).", "Together these used 57 vCPU-minutes."]}}